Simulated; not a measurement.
{"formula": "HoCuS2", "space_group": "Pnma", "property": "effective masses", "method": {"name": "r²SCAN without spin–orbit coupling or phonons, as the bare bands' conductivity masses, averaged over each edge's carriers at 300 K", "program": "Our DFT code and BoltzTraP2 26.3.1", "known_error": "We have no test with 4f electrons in the core, and in our tests against HSE06 with spin–orbit coupling, r²SCAN's mean masses were 8% off for the electrons of 12 semiconductors and 13% off for the holes of nine, which were mostly too light."}, "notes": ["A carrier's mass is the harmonic mean over directions.", "The distance to the next band is the least at one k-point, among the states within 0.1 eV of the edge.", "Real 4f levels, which are left out, can lie within the gap, and then take the place of a band edge.", "Coordinates of k are in the reciprocal axes of the conventional cell.", "The remaining notes are on the crystal's structure and ground state.", "Ho is calculated as trivalent, with its 4f electrons held in the core, so their moment and levels are left out. Its PAW file is pslibrary's, regenerated with an added f projector that was set by agreement with VASP.", "r²SCAN puts Cu's and Ag's filled d levels too high, so such a compound's gap is typically 0.6 to 1.1 eV too narrow, and can close."], "values": {"electron_mass_mₑ": 0.8, "electron_masses_by_direction_mₑ": {"along b": 0.33, "along c": 2.7, "along a": 3.4}, "electron_density_of_states_mass_mₑ": 2.1, "effective_density_of_conduction_states_at_300_K_per_cm3": 7.6e+19, "conduction_bottom_at": "near k = (0, 0, 0.3)", "distance_to_the_next_conduction_band_eV": 0.0, "hole_mass_mₑ": 1.1, "hole_masses_by_direction_mₑ": {"along b": 0.7, "along c": 1.4, "along a": 2.2}, "hole_density_of_states_mass_mₑ": 1.1, "effective_density_of_valence_states_at_300_K_per_cm3": 3e+19, "valence_top_at": "Γ", "distance_to_the_next_valence_band_eV": 0.01}, "structure": {"cell": {"a": 13.345, "b": 3.925, "c": 6.225}, "sites": [["Ho", "4c", 0.1342, 0.25, 0.0009], ["Cu", "4c", 0.4562, 0.25, 0.1225], ["S", "4c", 0.2965, 0.25, 0.258], ["S", "4c", 0.4606, 0.25, 0.7452]], "relaxed_in": "r²SCAN", "starting_structure": "a measured one from the Crystallography Open Database"}, "ground_state": {"method": "r²SCAN", "program": "our DFT code", "energy_above_hull_meV_per_atom": 0, "magnetic_order_without_4f_moments": "none"}, "run_times": {"this_property": ["Our DFT code, r²SCAN single point with band energies, 6 runs (16 atoms, 30 k-points): from 9 s (bands at 42 k-points) to 38 s (bands at 320 k-points) on 16 vCPUs, summing to 2.0 min.", "Our DFT code, r²SCAN single point with band energies (16 atoms, 30 k-points, bands at 1 k-point): 12 s on 4 vCPUs (AMD EPYC).", "BoltzTraP2, band interpolation and Boltzmann transport (16 atoms, 10 bands, 724 irreducible k-points): 14 s on 4 vCPUs (AMD EPYC).", "Together these used 34 vCPU-minutes."]}}